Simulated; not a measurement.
{"formula": "Na4P4O12·4H2O", "space_group": "P2_1/c", "property": "effective masses", "method": {"name": "r²SCAN without spin–orbit coupling or phonons, as the bare bands' conductivity masses, averaged over each edge's carriers at 300 K", "program": "The DFT code and BoltzTraP2 26.3.1", "known_error": "We have no test on bands as narrow as its holes', whose masses depend strongly on the functional, and whose real carriers often hop as small polarons, while in our tests the electrons' masses of 12 semiconductors were 8% off HSE06's."}, "notes": ["A carrier's mass is the harmonic mean over directions.", "The distance to the next band is the least at one k-point, among the states within 0.1 eV of the edge.", "A density-of-states mass gives the effective density of states at 300 K, and can lie under the conductivity mass where a band isn't parabolic.", "Values are capped at 50 mₑ. A heavier mass is only rough, and the interpolation's noise can make it far too light.", "The remaining notes are on the crystal's structure and ground state.", "A real form can lie above another if it is made at high pressure or temperature. DFT can also misrank two forms, as r²SCAN puts rutile above anatase, and hcp Co above bcc.", "The gap in r²SCAN is typically 20 to 30% too narrow, by our tests."], "caution": "The crystal's structure or ground state is in some doubt; see the notes after the results.", "values": {"electron_mass_mₑ": 0.55, "electron_masses_by_direction_mₑ": {"at 9° from [101]": 0.57, "across that direction": 0.54}, "electron_density_of_states_mass_mₑ": 0.55, "effective_density_of_conduction_states_at_300_K_per_cm3": 1e+19, "conduction_bottom_at": "Γ", "distance_to_the_next_conduction_band_eV": 0.89, "hole_mass_mₑ": 29, "hole_masses_by_direction_mₑ": {"along c": 22, "along b": 23, "normal to the bc plane": "over 50"}, "hole_density_of_states_mass_mₑ": 13, "effective_density_of_valence_states_at_300_K_per_cm3": 1.2e+21, "valence_top_at": "Γ", "distance_to_the_next_valence_band_eV": 0.0}, "structure": {"cell": {"a": 6.13, "b": 12.277, "c": 9.655, "beta": 92.01}, "sites": [["Na", "4e", 0.0644, 0.1254, 0.4257], ["Na", "4e", 0.2582, 0.0614, 0.029], ["H", "4e", 0.0091, 0.5798, 0.716], ["H", "4e", 0.0777, 0.703, 0.3581], ["H", "4e", 0.1332, 0.6524, 0.6118], ["H", "4e", 0.1665, 0.2246, 0.1602], ["P", "4e", 0.401, 0.0043, 0.6889], ["P", "4e", 0.4559, 0.6796, 0.9907], ["O", "4e", 0.0485, 0.1835, 0.2006], ["O", "4e", 0.0545, 0.5843, 0.6212], ["O", "4e", 0.1793, 0.0213, 0.6229], ["O", "4e", 0.2351, 0.7272, 0.0072], ["O", "4e", 0.3487, 0.2504, 0.5201], ["O", "4e", 0.4308, 0.5087, 0.3403], ["O", "4e", 0.4355, 0.5996, 0.8587], ["O", "4e", 0.4809, 0.0988, 0.3822]], "relaxed_in": "r²SCAN", "starting_structure": "a measured one from the Crystallography Open Database"}, "ground_state": {"method": "r²SCAN", "program": "dft", "energy_above_hull_meV_per_atom": 32, "magnetic_order": "none"}, "notes_on_the_results": {"notes": ["Holes, whose edge lies at Γ: 21.6 mₑ along c, 22.9 along b and 72 normal to the bc plane, with a harmonic mean of 28.8. Their density-of-states mass, with all bands and valleys, is 13.1 mₑ. At the edge's own wavevector, the next band lies 0.07 eV lower. Among the states within 0.1 eV of the edge, that vertical distance falls to zero.", "The remaining notes are on the crystal's structure and ground state.", "The crystal lies 32 meV per atom above another structure of this formula, a measured one (COD 8000213) in space group P2_1/c too but with its atoms arranged differently."]}, "run_times": {"this_property": ["r²SCAN single point with band energies, 6 runs (64 atoms, 12 k-points): from 30 s (bands at 30 k-points) to 2.5 min (bands at 320 k-points) on 16 vCPUs (Intel Xeon), summing to 8.1 min.", "BoltzTraP2, band interpolation and Boltzmann transport (64 atoms, 18 bands, 356 irreducible k-points): 14 s on 4 vCPUs (AMD EPYC).", "Together these used 2.2 vCPU-hours."]}}